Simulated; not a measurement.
{"formula": "SrCaPtAu", "space_group": "Amm2", "property": "orbital make-up of the electronic states", "method": {"name": "r²SCAN, with Löwdin's projections of the states", "program": "our DFT code", "known_error": "In our tests on 61 crystals, our DFT code and VASP agreed within 0.05 eV on a centre and 1 point on a share nine times in ten, but another choice of orbitals often changes a share by 10 to 60% of itself, and typically moves a centre by 0.1 eV, or by 0.3 for an early metal's d and 0.7 for a metal's p."}, "notes": ["Our DFT code projects the states on free atoms' orbitals, made orthogonal by Löwdin's method, and our own script averages over energy, so counts and shares are approximate.", "A shell's centre is the mean energy of the middle 80% of its filled states, over all its element's atoms, and its marks are the means around their 10% and 90% points. Its count includes its share of the bonds, so a formally empty shell has one too.", "Energies are from the Fermi level, and states are counted down to −12 eV. A shell may have gaps between its marks, so its centre is a mean and needn't be a level. Weight in a distant band can pull a mark far out, and the centre too.", "Densities of states are of both spins, and are converged to about 5%, except beside narrow peaks and in dips. Those at the Fermi level are averaged over about 0.1 eV, so beside a steep edge they take in its tail.", "The empty d shells of Sr and Ca are projected on for the shares, and not for the counts.", "The d shells of Sr and Ca are wide enough to take in part of the neighbours' states, so their weight at the Fermi level can be too high.", "These states are calculated without spin–orbit coupling, which would split Au 5d and Pt 5d."], "caution": "Some of these results are doubtful; see the notes after them.", "values": {"filled_shells": {"Pt 5d": {"electrons_per_atom": 9.5, "centre_eV": -2.53, "lower_mark_eV": -4.0, "upper_mark_eV": -1.9}, "Au 5d": {"electrons_per_atom": 9.8, "centre_eV": -4.93, "lower_mark_eV": -5.3, "upper_mark_eV": -3.7}}, "states_at_the_fermi_level_per_eV_per_atom": 0.37, "mean_states_per_eV_per_atom_in_ranges_from_the_fermi_level": {"−1.5 to 0 eV": 0.2, "−0.3 to 0 eV": 0.33, "0 to 0.3 eV": 0.38, "0 to 1.5 eV": 0.61}, "shares_at_the_fermi_level_percent": {"Sr 4d": 26, "Ca 3d": 17, "Pt 5d": 8, "Au 5d": 2, "the rest": 47}, "states_at_the_fermi_level_per_eV_per_atom_of_its_element": {"Sr 4d": 0.38, "Ca 3d": 0.25, "Pt 5d": 0.12, "Au 5d": 0.03}}, "structure": {"cell": {"a": 4.51, "b": 4.126, "c": 11.123}, "sites": [["Sr", "2a", 0, 0, 0], ["Ca", "2b", 0.5, 0, 0.281], ["Pt", "2a", 0, 0, 0.7227], ["Au", "2b", 0.5, 0, 0.5695]], "relaxed_in": "r²SCAN", "starting_structure": "a calculated one from the Alexandria database"}, "ground_state": {"method": "r²SCAN", "program": "our DFT code", "energy_above_hull_meV_per_atom": 20, "magnetic_order": "none"}, "notes_on_the_results": {"notes": ["Within 1.5 eV of the Fermi level the density of states, per eV and atom and averaged over about 0.1 eV, is highest (0.90) at the upper end of that range. Within 1.5 eV of the Fermi level it is lowest (0.047) at −1.25 eV.", "The rest of the states lies in shells that aren't named, such as most elements' outer s, or in no orbital, as between the atoms. At the Fermi level it is so large that the named shells are a poor description. Most metals' empty p shells aren't projected on, so their neighbours' counts and shares take in part of that weight."]}, "run_times": {"this_property": ["Our DFT code, r²SCAN single point with density of states, 2 runs (4 atoms, 648 k-points, 4,335-point k-mesh for the density of states): 21 to 32 s each on 16 vCPUs.", "Of these, the runs added for the analysis of the shells (methods run: r²SCAN) used 8.5 vCPU-minutes.", "Of these, the runs added for the analysis of the Fermi level (methods run: r²SCAN) used 5.6 vCPU-minutes.", "A calculation may also rest on runs that weren't added for it."]}}